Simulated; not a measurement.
{"material": "amorphous SiO₂/largely crystalline HfO₂ with an oxide layer of 50% Ba and 50% Tl, at 10.9×10¹⁴ cations/cm²", "family": "thinner and thicker dipole layers between amorphous silica and largely crystalline hafnia", "design": {"dopant": "Tl", "codopant": "Ba", "share": 50, "cations": 12}, "added_cations_1e14_per_cm2": {"Ba": 5.44, "Tl": 5.44}, "method": "Learned potentials made this structure. NEP89 quenched the two films, and PET-MAD relaxed them, and then, with every mass set to 25 u, melted the middle of the stack at 5000 K, held it at 3200 K for 4.5 ps, cooled it to 1400 K in 9 ps and then to 100 K, and relaxed it. r²SCAN at 500 eV (PAW, Γ point, dipole correction) then relaxed it for up to 12 steps, towards 0.12 eV/Å. Atoms tagged 0 stayed where the potentials put them, and those tagged 2 moved as one body. The undoped stacks' and crystalline oxides' values were calculated beforehand in the DFT code, with the same PAW files. A threshold shift is the vacuum step of a blank, which is the same stack with a layer of HfO₂, less this stack's. The blank's layer has as many cations as this one. What HSE06 adds to the blank is taken from a blank with eight. No cell was tested for whether bonds still join the silica to the hafnia.", "check_against_measurements": "At this dose the method failed its check. With La, Al and Y, mean shifts from the blank were 0.37 V off, where predicting no shift gives 0.29, though the three came out in the measured order. From the stack with no layer, which wasn't the check's zero, they were 0.20 V off. The measured values were interpolated or scaled from other doses, and the other elements and quantities are unchecked at this one. No measured shift was compared for Ba. No measured shift was compared for Tl.", "limits": "There is no silicon channel, gate metal or fixed charge, and the layer was put at the interface by hand. The potentials have no explicit long-range electrostatics. PET-MAD's energies favour large dipoles more than r²SCAN's do, so it probably exaggerates differences between layers. The slab's free faces can set its gap. The melt's height is fixed by an assumed volume for each oxide, which the added thickness mostly repeats.", "note": "This is one small glass. Its step scatters from glass to glass by 0.6 to 1.2 V, depending on the layer, so only the mean of many is a prediction. A state's shares are as the DFT code divides it among the atoms, and another division would give other shares.", "zero_of_the_shifts": "The blank only adds HfO₂ to HfO₂, which should shift nothing, yet its vacuum step lies 0.41 ± 0.05 V from that of the stack with no layer, for an unknown cause. So the zero of these shifts is unsure by about that much, and those from the blank were mostly more negative than the measured ones.", "threshold_shift_of_all_cells_V": {"mean": -1.543, "standard_error": 0.081, "cells": 124, "mean_from_the_stack_with_no_layer": -1.138}, "r2SCAN": {"vacuum_step_hafnia_less_silica_eV": -0.161, "slab_gap_eV": 2.822, "highest_filled_state_shares": {"Si": 0.0, "O": 0.59, "Hf": 0.02, "Tl": 0.37, "Ba": 0.02}, "lowest_empty_state_shares": {"Si": 0.04, "O": 0.37, "Hf": 0.02, "Tl": 0.4, "Ba": 0.17}, "threshold_shift_V": -1.497, "largest_force_left_eV_per_angstrom": 0.418, "dopants": {"Ba": {"effective_coordination_number": 4.83, "oxygen_bond_angstrom": 2.695, "share_of_its_oxygens_on_Si": 0.35, "share_of_its_oxygens_on_Hf": 0.61}, "Tl": {"effective_coordination_number": 2.73, "oxygen_bond_angstrom": 2.476, "share_of_its_oxygens_on_Si": 0.38, "share_of_its_oxygens_on_Hf": 0.54}}, "Si_O_Si_bridges": 45, "oxygens_on_one_Si": 6, "O_O_bonds": 0}, "structure_from_the_learned_potentials": {"cell_angstrom": [10.5, 10.5, 31.0], "elements": "Si O Si Si Si O O O O Si O O Si O O O O O Si O O Si O O Si Si O Si O Si O O O O Si O O Si O Si O O O Si Si O Si Si Si O Si O O O Si O O O O O O O O Si O O O O O Si O O Hf O Hf O O O O O O Hf O O O Hf Hf O Hf O O Hf Hf Hf O O Hf O Hf O O Hf Hf Hf O Hf O O O Hf O O Hf Hf Hf O O O O O O Hf O O Hf O O O O O O O O O O Hf O O Hf Hf O O O O Tl O O O Ba O Tl Ba Tl O Ba Tl Tl O Tl Ba Ba Ba O O O", "tags": "000010011100010000011100110110011101101110000110110000111001101111001000221212122212212122222111211121122122221122122121122111222221111112111111111111111111111111111", "positions_angstrom": [[8.664, 9.329, 6.313], [10.185, 8.838, 6.252], [7.684, 6.596, 6.166], [7.259, 2.282, 8.592], [9.056, 7.231, 11.038], [2.057, 10.131, 6.234], [5.978, 1.662, 7.798], [2.692, 4.901, 10.78], [5.86, 8.579, 12.586], [2.809, 2.396, 9.162], [9.453, 3.037, 5.319], [3.985, 9.291, 7.709], [4.941, 5.082, 6.339], [10.269, 0.09, 9.78], [10.035, 4.465, 7.568], [1.264, 8.725, 8.298], [8.048, 9.364, 7.833], [1.68, 3.224, 8.365], [7.469, 8.053, 8.632], [3.344, 9.493, 12.737], [3.567, 7.221, 9.397], [2.408, 8.308, 12.146], [6.226, 5.941, 5.823], [8.746, 0.332, 5.702], [5.295, 4.36, 9.239], [3.692, 6.162, 10.609], [8.416, 2.32, 7.476], [9.243, 1.255, 10.508], [4.24, 3.141, 9.357], [5.539, 1.998, 6.252], [4.389, 0.881, 5.982], [8.926, 5.565, 11.305], [1.248, 7.678, 13.074], [7.767, 1.257, 9.765], [3.386, 0.126, 7.023], [2.218, 2.316, 10.709], [0.363, 5.146, 9.872], [2.026, 5.938, 6.186], [9.289, 1.017, 12.061], [4.886, 9.69, 11.992], [6.786, 3.713, 9.226], [6.88, 1.986, 5.329], [7.811, 8.13, 5.565], [4.512, 8.522, 9.01], [0.859, 4.606, 8.482], [9.541, 2.918, 10.273], [2.175, 3.661, 11.715], [1.22, 8.806, 6.676], [9.973, 4.336, 10.924], [5.155, 5.396, 10.515], [9.922, 4.499, 5.939], [8.8, 5.603, 5.544], [1.813, 5.718, 7.787], [5.887, 7.891, 8.492], [10.264, 8.062, 13.786], [0.549, 3.969, 12.108], [5.29, 0.688, 12.347], [4.932, 5.23, 7.943], [3.539, 5.602, 5.721], [1.72, 9.147, 10.902], [2.803, 3.365, 13.116], [0.9, 5.006, 5.423], [4.646, 9.437, 10.349], [0.584, 9.137, 9.719], [7.773, 7.802, 10.217], [5.793, 7.116, 19.993], [4.967, 3.49, 6.028], [1.839, 7.519, 5.933], [10.364, 9.57, 14.25], [8.409, 1.913, 5.905], [7.998, 6.759, 7.78], [3.024, 1.074, 8.267], [6.28, 5.231, 24.155], [7.392, 3.481, 23.865], [4.715, 10.465, 21.389], [10.113, 10.479, 23.667], [0.837, 1.783, 22.055], [7.722, 1.732, 25.679], [0.395, 3.479, 19.712], [4.913, 1.729, 25.631], [10.112, 3.474, 23.663], [3.616, 10.478, 25.254], [5.849, 3.334, 20.014], [2.143, 10.478, 23.862], [7.393, 10.484, 23.865], [2.186, 8.759, 19.943], [1.028, 1.728, 24.144], [8.938, 1.465, 21.298], [1.03, 8.729, 24.146], [2.471, 8.73, 25.676], [2.471, 1.731, 25.67], [8.868, 3.479, 25.252], [1.03, 5.227, 24.145], [10.099, 3.358, 21.522], [8.364, 3.822, 20.478], [0.883, 8.722, 22.024], [6.281, 8.733, 24.153], [2.924, 7.831, 18.432], [7.313, 8.536, 20.334], [6.067, 5.227, 21.98], [4.864, 10.482, 23.671], [4.648, 6.869, 21.623], [10.081, 7.099, 21.452], [8.867, 10.481, 25.254], [7.724, 5.23, 25.681], [4.634, 3.452, 21.612], [10.165, 1.73, 25.623], [4.914, 5.23, 25.629], [2.142, 6.979, 23.863], [6.277, 1.732, 24.154], [3.592, 5.177, 21.183], [6.091, 1.747, 22.058], [3.616, 6.978, 25.255], [3.614, 3.479, 25.254], [10.368, 0.017, 21.515], [10.11, 6.978, 23.663], [4.914, 8.728, 25.626], [0.645, 7.236, 19.802], [2.471, 5.228, 25.675], [6.128, 0.678, 15.948], [6.38, 0.016, 20.109], [8.87, 6.979, 25.254], [7.724, 8.735, 25.68], [0.853, 10.329, 19.775], [6.788, 5.244, 19.794], [5.339, 5.187, 18.349], [4.863, 6.979, 23.67], [10.166, 5.227, 25.62], [4.863, 3.479, 23.671], [2.143, 3.48, 23.858], [10.166, 8.724, 25.623], [0.071, 4.516, 17.112], [3.715, 10.188, 19.64], [3.194, 5.169, 16.275], [3.507, 8.522, 21.5], [5.111, 5.282, 16.419], [8.304, 6.667, 20.564], [7.392, 6.982, 23.87], [7.268, 1.871, 20.3], [9.375, 3.681, 18.419], [3.639, 1.766, 21.333], [6.027, 8.731, 22.035], [7.704, 8.728, 18.408], [0.349, 5.234, 21.973], [7.403, 10.056, 14.068], [9.124, 7.826, 12.541], [5.778, 6.977, 15.713], [8.247, 1.98, 18.459], [1.243, 4.924, 14.847], [8.973, 9.036, 21.299], [2.494, 1.65, 19.05], [5.182, 8.989, 17.477], [7.652, 2.47, 15.714], [5.865, 3.904, 15.202], [1.144, 0.817, 13.051], [4.232, 1.817, 15.396], [9.141, 0.002, 17.401], [8.065, 5.155, 18.223], [6.37, 2.625, 12.292], [9.528, 7.091, 17.451], [6.593, 6.419, 13.438], [2.362, 5.296, 18.749], [9.95, 6.933, 14.868], [10.249, 7.8, 10.123], [3.432, 7.052, 11.929]]}, "structure_after_r2SCAN": {"cell_angstrom": [10.5, 10.5, 31.0], "elements": "Si O Si Si Si O O O O Si O O Si O O O O O Si O O Si O O Si Si O Si O Si O O O O Si O O Si O Si O O O Si Si O Si Si Si O Si O O O Si O O O O O O O O Si O O O O O Si O O Hf O Hf O O O O O O Hf O O O Hf Hf O Hf O O Hf Hf Hf O O Hf O Hf O O Hf Hf Hf O Hf O O O Hf O O Hf Hf Hf O O O O O O Hf O O Hf O O O O O O O O O O Hf O O Hf Hf O O O O Tl O O O Ba O Tl Ba Tl O Ba Tl Tl O Tl Ba Ba Ba O O O", "tags": "000010011100010000011100110110011101101110000110110000111001101111001000221212122212212122222111211121122122221122122121122111222221111112111111111111111111111111111", "positions_angstrom": [[8.664, 9.329, 6.313], [10.185, 8.838, 6.252], [7.684, 6.596, 6.166], [7.259, 2.282, 8.592], [9.082, 7.275, 10.996], [2.057, 10.131, 6.234], [5.978, 1.662, 7.798], [2.712, 4.917, 10.818], [5.91, 8.67, 12.638], [2.814, 2.401, 9.167], [9.453, 3.037, 5.319], [3.985, 9.291, 7.709], [4.941, 5.082, 6.339], [10.263, 0.113, 9.713], [10.035, 4.465, 7.568], [1.264, 8.725, 8.298], [8.048, 9.364, 7.833], [1.68, 3.224, 8.365], [7.469, 8.053, 8.632], [3.375, 9.567, 12.709], [3.562, 7.226, 9.39], [2.435, 8.402, 12.11], [6.226, 5.941, 5.823], [8.746, 0.332, 5.702], [5.301, 4.368, 9.243], [3.701, 6.186, 10.621], [8.416, 2.32, 7.476], [9.268, 1.266, 10.514], [4.241, 3.148, 9.358], [5.539, 1.998, 6.252], [4.389, 0.881, 5.982], [8.999, 5.63, 11.357], [1.266, 7.846, 13.082], [7.804, 1.281, 9.76], [3.386, 0.126, 7.023], [2.219, 2.328, 10.712], [0.388, 5.131, 9.886], [2.026, 5.938, 6.186], [9.412, 0.956, 12.051], [4.928, 9.737, 11.979], [6.792, 3.726, 9.196], [6.88, 1.986, 5.329], [7.811, 8.13, 5.565], [4.512, 8.522, 9.01], [0.859, 4.606, 8.482], [9.56, 2.942, 10.348], [2.196, 3.664, 11.73], [1.22, 8.806, 6.676], [10.011, 4.361, 10.981], [5.156, 5.417, 10.5], [9.922, 4.499, 5.939], [8.8, 5.603, 5.544], [1.813, 5.718, 7.787], [5.887, 7.891, 8.492], [10.233, 8.11, 13.705], [0.603, 3.991, 12.159], [5.349, 0.747, 12.231], [4.932, 5.23, 7.943], [3.539, 5.602, 5.721], [1.707, 9.199, 10.876], [2.923, 3.335, 13.089], [0.9, 5.006, 5.423], [4.662, 9.422, 10.349], [0.574, 9.169, 9.7], [7.77, 7.796, 10.205], [6.197, 8.085, 20.03], [4.967, 3.49, 6.028], [1.839, 7.519, 5.933], [10.257, 9.521, 14.425], [8.409, 1.913, 5.905], [7.998, 6.759, 7.78], [3.024, 1.074, 8.267], [6.674, 6.189, 24.196], [7.786, 4.439, 23.905], [5.1, 11.416, 21.462], [10.507, 11.437, 23.708], [1.202, 2.736, 22.085], [8.117, 2.69, 25.719], [0.735, 4.406, 19.755], [5.308, 2.687, 25.671], [10.506, 4.432, 23.704], [4.01, 11.436, 25.294], [6.22, 4.244, 20.06], [2.538, 11.436, 23.902], [7.788, 11.442, 23.906], [2.547, 9.742, 20.028], [1.423, 2.686, 24.185], [9.292, 2.407, 21.342], [1.424, 9.687, 24.187], [2.866, 9.688, 25.717], [2.865, 2.689, 25.71], [9.262, 4.437, 25.292], [1.424, 6.185, 24.186], [10.458, 4.307, 21.573], [8.723, 4.756, 20.503], [1.28, 9.696, 22.054], [6.675, 9.691, 24.194], [3.392, 8.792, 18.592], [7.72, 9.475, 20.377], [6.455, 6.177, 22.008], [5.258, 11.44, 23.711], [5.035, 7.841, 21.664], [10.462, 8.053, 21.476], [9.262, 11.439, 25.294], [8.119, 6.188, 25.722], [5.004, 4.416, 21.665], [10.56, 2.688, 25.664], [5.309, 6.188, 25.67], [2.536, 7.937, 23.904], [6.672, 2.69, 24.195], [3.968, 6.148, 21.268], [6.49, 2.686, 22.094], [4.011, 7.936, 25.296], [4.008, 4.437, 25.294], [10.712, 0.971, 21.584], [10.505, 7.936, 23.704], [5.308, 9.686, 25.667], [1.037, 8.224, 19.855], [2.865, 6.186, 25.716], [6.035, 1.557, 15.977], [6.724, 0.943, 20.13], [9.264, 7.937, 25.295], [8.118, 9.693, 25.721], [1.155, 11.293, 19.801], [7.128, 6.172, 19.87], [5.514, 6.118, 18.553], [5.257, 7.937, 23.711], [10.56, 6.185, 25.66], [5.257, 4.437, 23.712], [2.537, 4.438, 23.899], [10.56, 9.682, 25.663], [0.349, 5.417, 17.145], [4.037, 11.205, 19.735], [3.522, 6.27, 16.274], [3.896, 9.487, 21.566], [5.431, 6.248, 16.636], [8.695, 7.596, 20.555], [7.786, 7.94, 23.911], [7.624, 2.781, 20.336], [9.688, 4.593, 18.487], [4.018, 2.723, 21.474], [6.425, 9.685, 22.075], [8.176, 9.772, 18.475], [0.719, 6.185, 21.991], [7.318, 10.525, 13.87], [9.173, 8.034, 12.416], [6.48, 7.781, 15.996], [8.647, 2.855, 18.472], [1.634, 5.394, 14.979], [9.339, 9.961, 21.404], [2.848, 2.716, 19.27], [5.539, 9.986, 17.62], [7.768, 3.022, 15.738], [6.126, 4.804, 15.473], [1.073, 0.859, 13.27], [4.293, 2.939, 15.988], [9.901, 0.848, 17.732], [8.257, 5.961, 18.205], [5.468, 2.964, 12.699], [9.309, 7.899, 17.021], [7.022, 6.672, 13.718], [2.605, 6.333, 18.824], [9.85, 6.881, 14.625], [10.259, 7.803, 10.047], [3.403, 7.1, 11.92]]}, "run_times": ["melt and quench of 2 cells with the learned potential PET-MAD, 64 runs (165 atoms): 3,746 to 5,618 s each on 4 vCPUs (AMD EPYC).", "r²SCAN relaxation, 124 runs (165 atoms): 135 to 843 s each on 16 vCPUs (AMD EPYC, Intel Xeon).", "HSE06 single point, 4 runs (165 atoms): 507 to 550 s each on 16 vCPUs (AMD EPYC)."]}